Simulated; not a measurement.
{"formula": "Ca3CoGa3Ge2", "space_group": "P-62m", "property": "plasma frequency and Fermi velocity", "method": {"name": "r²SCAN", "program": "The DFT code and BoltzTraP2 26.3.1", "known_error": "In our tests on 28 metals, its plasma frequencies missed the measured ones by 13% in the median and were mostly too high, most of all in the magnets Fe and FeSn, at 1.7 and 2.6 times the measured."}, "notes": ["BoltzTraP2 interpolated the bands from 698 irreducible k-points. The sums over the Fermi surface are at 300 K, without spin–orbit coupling. The plasma frequency is Drude's, unscreened. All electrons are taken to have one mean free path λ, which isn't calculated. Correlations that make electrons heavier are left out.", "These are the figures of the magnetic order that is given, and can change much with that order.", "The remaining notes are on the crystal's structure and ground state.", "r²SCAN puts the magnetic metals Cr, Fe and Co too low in energy beside many of their compounds, so one that has been made can seem unstable, most of all where that element is among its competing phases.", "r²SCAN can give a metal moments that are too large, or that the real one lacks, and can choose the wrong order."], "caution": "The crystal's structure or ground state is in some doubt; see the notes after the results.", "structure": {"cell": {"a": 6.947, "c": 4.284}, "sites": [["Ca", "3f", 0.419, 0, 0], ["Co", "1a", 0, 0, 0], ["Ga", "3g", 0.7703, 0, 0.5], ["Ge", "2d", "1/3", "2/3", 0.5]], "relaxed_in": "r²SCAN", "starting_structure": "a calculated one from the Alexandria database"}, "values": {"plasma_frequency_eV": 2.83, "rms_fermi_velocity_1e5_m_per_s": 4.35, "resistivity_times_mean_free_path_1e-16_ohm_m2": 30.7, "lowest_plasma_frequency_eV": 2.27, "highest_plasma_frequency_eV": 3.07, "resistivity_times_mean_free_path_along_best_axis_1e-16_ohm_m2": 27.3, "resistivity_times_mean_free_path_along_worst_axis_1e-16_ohm_m2": 40.9}, "ground_state": {"method": "r²SCAN", "program": "dft", "energy_above_hull_meV_per_atom": 117, "magnetic_order": "antiferromagnetic"}, "notes_on_the_results": {"notes": ["The plasma frequency is 3.07 eV in the ab plane and 2.27 along c, with a root mean square of 2.83. On their own k-mesh, these sums have 0.32 states per eV and atom at the Fermi level.", "The resistivity times λ is 27.3 × 10⁻¹⁶ Ω m² in the ab plane and 40.9 along c, with a harmonic mean of 30.7.", "The remaining notes are on the crystal's structure and ground state.", "In its magnetic order, a distortion strains the crystal by up to 0.6% and shifts atoms by up to 0.04 Å, which is averaged out in the structure that is given."]}, "run_times": {"this_property": ["r²SCAN single point with band energies, 7 runs (18 atoms, 384 k-points, spin-polarised): from 1.9 min (bands at 250 k-points) to 8.0 min (bands at 320 k-points) on 16 vCPUs, summing to 36 min.", "BoltzTraP2, band interpolation and Boltzmann transport, 4 runs (18 atoms, 12 bands): from 3 s (48 irreducible k-points) to 10 s (698 irreducible k-points) on 4 vCPUs (Intel Xeon), summing to 20 s.", "Together these used 9.7 vCPU-hours."]}}